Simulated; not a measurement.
{"formula": "VTe2", "space_group": "C2/m", "property": "one free layer's structure and bands, and the energy to peel it off the crystal", "method": {"name": "r²SCAN+rVV10", "program": "dft", "known_error": "Layers with moments or a Hubbard U are all but untested against measurement, and in our tests of r²SCAN+rVV10 on others its exfoliation energies lay within the wide scatter of measurements for three crystals and 35% under the one measurement for a fourth, and of gapless layers only graphene has been compared, whose work function it put 0.3 eV too low."}, "notes": ["Energies are for each Å² that the layer has in the crystal.", "The layer's values leave out spin–orbit coupling.", "The free layer keeps the order of spins that it has within the crystal, and no other was tried.", "r²SCAN can give a metal moments that the real one lacks, so the layer's may be false, and so may the bands that it has with them.", "The shortest contact between the crystal's layers is Te–Te.", "The layer was relaxed with about 14 Å of vacuum between its images, keeping its symmetry, and wasn't tested for distortions or unstable vibrations. Its cell is converged to about 0.3% by its stress, with any steps made between relaxations in fixed cells.", "The space group and the ground state are the bulk crystal's, as are the sizes of the errors in the later notes, though their warnings about the method hold for the layer too.", "The remaining notes are on the crystal's structure and ground state.", "A crystal with this formula and space group has been made, but this one began from another, predicted structure, and needn't have the same arrangement of atoms.", "r²SCAN+rVV10 can give a metal moments that are too large, or that the real one lacks, and can choose the wrong order.", "r²SCAN's large moments on V made several metals' volumes over 5% too large in our tests."], "caution": "The crystal's structure or ground state is in some doubt; see the notes after the results.", "structure": {"free_layer": {"layer_group_in_its_standard_setting": "p2_1/m11", "cell": {"a": 3.536, "b": 6.497, "gamma": 90.0}, "columns": ["element", "x", "y", "height_Å", "moment_within_its_sphere_μB"], "atoms": [["V", 0.25, 0.7842, -0.035, 1.58], ["V", 0.75, 0.2158, 0.035, 1.58], ["Te", 0.75, 0.9214, -1.848, -0.14], ["Te", 0.25, 0.4254, -1.543, -0.12], ["Te", 0.75, 0.5746, 1.543, -0.12], ["Te", 0.25, 0.0786, 1.848, -0.14]], "relaxed_in": "r²SCAN+rVV10"}, "bulk_crystal": {"cell": {"a": 14.318, "b": 3.63, "c": 6.629, "beta": 115.93}, "sites": [["V", "4i", 0.2459, 0, 0.2815], ["Te", "4i", 0.1384, 0, 0.8185], ["Te", "4i", 0.3906, 0, 0.707]], "relaxed_in": "r²SCAN+rVV10", "starting_structure": "a calculated one from the Alexandria database"}}, "values": {"exfoliation_energy_meV_per_Å2": 24.1, "exfoliation_energy_meV_per_atom": 97, "layer_band_gap_eV": 0.0, "layer_states_at_fermi_level_per_eV_per_atom": 0.31, "layer_work_function_eV": 5.15, "layer_magnetic_order": "ferromagnetic", "layer_net_moment_μB_per_formula_unit": 1.41, "layer_thickness_between_outermost_nuclei_Å": 3.7, "layer_strain_when_freed_percent": {"least": -2.6, "greatest": -2.0}, "layer_spacing_in_the_crystal_Å": 6.44, "shortest_contact_between_layers_Å": 3.76}, "ground_state": {"method": "r²SCAN+rVV10", "program": "dft", "energy_above_hull_meV_per_atom": 85, "magnetic_order": "ferromagnetic", "kind_of_order_is_decided_in_this_method": false}, "notes_on_the_results": {"notes": ["The remaining notes are on the crystal's structure and ground state.", "The crystal lies 85 meV per atom above another structure of this formula, one built by analogy with a form of MnTe₂, in space group Pa-3.", "The magnetic order is undecided, since the lowest states are too close to rank with confidence."]}, "run_times": {"this_property": ["r²SCAN+rVV10 single point, 11 runs (6 atoms, spin-polarised): from 13 s (135 k-points, cell with vacuum) to 75 s (1,485 k-points) on 16 vCPUs (AMD EPYC), summing to 10 min.", "r²SCAN+rVV10 relaxation in a fixed cell, 5 runs (6 atoms, 135 k-points, spin-polarised, cell with vacuum): from 18 s (5 steps) to 22 s (6 steps) on 16 vCPUs (AMD EPYC), summing to 1.7 min.", "r²SCAN+rVV10 single point with band energies (6 atoms, 144 k-points, bands at 186 k-points, spin-polarised, cell with vacuum): 42 s on 16 vCPUs (Intel Xeon).", "Together these used 3.4 vCPU-hours."]}}